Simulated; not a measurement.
{"formula": "YSc2Cu", "space_group": "Cmcm", "property": "orbital make-up of the electronic states", "method": {"name": "r²SCAN, with Löwdin's projections of the states", "program": "our DFT code", "known_error": "In our tests on 61 crystals, our DFT code and VASP agreed within 0.05 eV on a centre and 1 point on a share nine times in ten, but another choice of orbitals often changes a share by 10 to 60% of itself, and typically moves a centre by 0.1 eV, or by 0.3 for an early metal's d and 0.7 for a metal's p."}, "notes": ["Our DFT code projects the states on free atoms' orbitals, made orthogonal by Löwdin's method, and our own script averages over energy, so counts and shares are approximate.", "A shell's centre is the mean energy of the middle 80% of its filled states, over all its element's atoms, and its marks are the means around their 10% and 90% points. Its count includes its share of the bonds, so a formally empty shell has one too.", "Energies are from the Fermi level, and states are counted down to −12 eV, or −17 for Y 4d and Sc 3d. A shell may have gaps between its marks, so its centre is a mean and needn't be a level. Weight in a distant band can pull a mark far out, and the centre too.", "Densities of states are of both spins, and are converged to about 5%, except beside narrow peaks and in dips. Those at the Fermi level are averaged over about 0.1 eV, so beside a steep edge they take in its tail.", "The rest of the states lies in shells that aren't named, such as most elements' outer s, or in no orbital, as between the atoms. Most metals' empty p shells aren't projected on, so their neighbours' counts and shares take in part of that weight.", "The d shells of Y and Sc are wide enough to take in part of the neighbours' states, so their weight in the filled states and at the Fermi level can be too high."], "caution": "The crystal's structure or ground state is in some doubt; see the notes after the results.", "values": {"filled_shells": {"Y 4d": {"electrons_per_atom": 2.2, "centre_eV": -1.09, "lower_mark_eV": -3.2, "upper_mark_eV": -0.2}, "Sc 3d": {"electrons_per_atom": 1.9, "centre_eV": -1.06, "lower_mark_eV": -3.3, "upper_mark_eV": -0.2}, "Cu 3d": {"electrons_per_atom": 9.6, "centre_eV": -3.41, "lower_mark_eV": -3.5, "upper_mark_eV": -3.3}}, "states_at_the_fermi_level_per_eV_per_atom": 0.7, "mean_states_per_eV_per_atom_in_ranges_from_the_fermi_level": {"−1.5 to 0 eV": 0.93, "−0.3 to 0 eV": 1.35, "0 to 0.3 eV": 0.42, "0 to 1.5 eV": 1.14}, "shares_at_the_fermi_level_percent": {"Sc 3d": 54, "Y 4d": 22, "Cu 3d": 2, "the rest": 22}, "states_at_the_fermi_level_per_eV_per_atom_of_its_element": {"Y 4d": 0.62, "Sc 3d": 0.75, "Cu 3d": 0.053}}, "structure": {"cell": {"a": 4.683, "b": 11.025, "c": 7.18}, "sites": [["Y", "4c", 0, 0.0526, 0.25], ["Sc", "8f", 0, 0.345, 0.038], ["Cu", "4c", 0, 0.7942, 0.25]], "relaxed_in": "r²SCAN", "starting_structure": "a calculated one from the Alexandria database"}, "ground_state": {"method": "r²SCAN", "program": "our DFT code", "energy_above_hull_meV_per_atom": 39, "magnetic_order": "antiferromagnetic"}, "notes_on_the_results": {"notes": ["Within 1.5 eV of the Fermi level the density of states, per eV and atom and averaged over about 0.1 eV, is highest (1.74) at +1.35 eV. Within 1.5 eV of the Fermi level it is lowest (0.39) at the lower end of that range.", "The remaining notes are on the crystal's structure and ground state.", "Only some starts reach its moments, and DFT often gives such a metal moments that the real one lacks, so this one's may not be real."]}, "run_times": {"this_property": ["Our DFT code, r²SCAN single point with density of states, 2 runs (16 atoms, 120 k-points, 864-point k-mesh for the density of states, spin-polarised): 3.9 to 5.0 min each on 16 vCPUs."]}}